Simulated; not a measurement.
{"formula": "KNbS6", "space_group": "Cc", "property": "refractive index and optical absorption", "method": {"name": "r²SCAN by independent particles, moved to HSE06's gap, without excitons, local fields, phonons or spin–orbit coupling", "program": "dft", "known_error": "In our tests on 54 crystals with direct gaps over 1.2 eV, it missed the refractive index measured below the gap by 3% on average, while Abbe numbers were about a quarter too high, and absorption near the edge was often only half the measured."}, "notes": ["The onsets share the error of HSE06's gap. In our tests on 150 semiconductors to which it gave 1 to 4 eV, HSE06 missed the measured gap by 0.3 eV on average, and was up to about 1 eV too narrow in ionic ones.", "Coordinates of k are in the reciprocal axes of the conventional cell.", "The remaining notes are on the crystal's structure and ground state.", "The gap in r²SCAN is typically 20 to 30% too narrow, by our tests."], "structure": {"cell": {"a": 7.927, "b": 13.702, "c": 7.268, "beta": 93.26}, "sites": [["K", "4a", 0, 0.1694, 0], ["Nb", "4a", 0.0043, 0.4856, 0.7302], ["S", "4a", 0.0989, 0.3156, 0.6456], ["S", "4a", 0.1918, 0.371, 0.1882], ["S", "4a", 0.1982, 0.0284, 0.307], ["S", "4a", 0.2424, 0.4753, 0.9953], ["S", "4a", 0.3611, 0.1021, 0.4872], ["S", "4a", 0.4118, 0.1275, 0.9694]], "relaxed_in": "r²SCAN", "starting_structure": "a guess, made by putting other elements into another crystal's structure, and relaxing or resizing it with learned potentials"}, "values": {"refractive_index_at_long_wavelengths": 2.43, "electronic_permittivity": 5.89, "refractive_index_at_589_nm": 2.62, "refractive_index_at_589_nm_by_polarisation": {"at 9° from a": 2.53, "along b": 2.58, "nearly perpendicular to the ab plane": 2.76}, "birefringence_at_long_wavelengths": 0.192, "birefringence_at_589_nm": 0.232, "abbe_number": null, "onset_of_direct_absorption_at_1_per_μm_eV": 2.68, "onset_above_band_gap_eV": 0.07, "onset_of_direct_absorption_at_10_per_μm_eV": 2.88, "direct_absorption_at_589_nm_per_μm": 0, "efficiency_of_an_ideal_solar_cell_0.5_μm_thick_by_direct_absorption_percent": 8.8}, "ground_state": {"method": "r²SCAN", "program": "dft", "energy_above_hull_meV_per_atom": 0, "magnetic_order": "none"}, "notes_on_the_results": {"notes": ["Every transition is moved up by 0.65 eV, which makes the least direct gap 2.66 eV, as in HSE06. The band gap in HSE06 is 2.61 eV, and without phonons nothing is absorbed between the two.", "The transition across r²SCAN's least direct gap, at a point near k = (0.47, 0.04, 0.05), is weak: its Kane energy 2|p|²/m is 0.01 eV, as a mean over polarisations. The first transition at that point whose mean Kane energy is 1 eV or more lies 1.43 eV higher.", "Some polarisation reaches 1 per μm at 2.66 eV, and at 2.84 eV all of them do, a spread of 0.18 eV. The first polarisation lies at 34° from a and the last at 34° from a, 68° apart.", "Up to 10 eV, the mean ε₂, smoothed by 0.1 eV, has peaks of 7.0 at 4.7 eV, 7.1 at 5.7 eV and 5.8 at 7.1 eV.", "The mean index rises by 0.2245 from 656 to 486 nm, for an Abbe number of 7.2, which doesn't count, since the crystal absorbs at or near those wavelengths.", "Sunlight (AM1.5G) offers 4.9 mA/cm² above the band gap of 2.61 eV, of which a film 500 nm thick on a mirror, with no reflection at its front, absorbs 4.1. With only the radiative loss of a perfect absorber with that gap, a film's efficiency would be 8.8%."]}, "run_times": {"this_property": ["HSE06 single point with band energies (16 atoms, 30 k-points, bands at 7 k-points): 59 s on 16 vCPUs (Intel Xeon).", "r²SCAN single point with independent-particle optics (16 atoms, 48 k-points, 24-point k-mesh for the optics, 141 bands, k·p interpolation between the k-points): 57 s on 4 vCPUs (AMD EPYC).", "r²SCAN single point with independent-particle optics (16 atoms, 48 k-points, 1 k-point for the optics, 38 empty bands): 27 s on 4 vCPUs (AMD EPYC).", "Together these used 21 vCPU-minutes."]}}